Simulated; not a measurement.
{"formula": "TmCo3B2", "space_group": "P6/mmm", "property": "surface energy and work function", "of": {"face": "(0 0 0 1)", "terminations": ["TmB2, with 3 Co at 1.46 Å beneath it as cut", "3 Co, with TmB2 at 1.46 Å beneath it as cut"]}, "method": {"name": "r²SCAN on a slab", "program": "our DFT code", "known_error": "In our r²SCAN tests on four faces of Fe and Ni, work functions were 0.25 to 1.0 eV too low, and Fe's mean surface energy matched measurement; other magnets' are untested."}, "notes": ["The slab was started in the crystal's magnetic order, and no other was tried at the face.", "The surface stress is rough: in our test on one face of a metal, it went from 0.8 to 1.9 N/m with the mesh and the thickness.", "The moments are sizes, for each element's outermost atoms, however deep those lie. Each is within a sphere whose radius is about 0.4 of its atom's shortest bond, so a change in that bond at the face changes the value by that alone.", "The cut breaks 27.9 Co–B (2.05 Å), 27.9 Tm–Co (2.89 Å) and 4.6 Tm–Tm (2.93 Å) bonds per nm², for the two new faces together.", "The slab's two sides differ, so its energy and stress are their means, and any pair of numbers is in the order of the terminations.", "The slab is bare and stoichiometric. A learned potential (PET-OMat) chose its cut and starting positions, from which r²SCAN relaxed it, with its middle held. A reconstruction may have been missed, and no other thickness was tried.", "The remaining notes are on the crystal's structure and ground state.", "Tm is calculated as trivalent, with its 4f electrons held in the core, so their moment and levels are left out. Its PAW file is pslibrary's, regenerated with an added f projector that was set by agreement with VASP.", "r²SCAN puts the magnetic metals Cr, Fe and Co too low in energy beside many of their compounds, so one that has been made can seem unstable, most of all where that element is among its competing phases.", "r²SCAN can give a metal moments that are too large, or that the real one lacks, and can choose the wrong order."], "values": {"mean_surface_energy_J_per_m2": 2.81, "work_function_eV": [3.26, 4.62], "mean_tensile_surface_stress_averaged_over_directions_N_per_m": 2.1, "outer_atoms_move_out_from_slab_middle_A": [{"Tm": 0.18, "B": -0.12}, {"Co": -0.1}], "moment_within_spheres_of_topmost_atoms_μB": [{"Co": 0.24}, {"Co": 1.16}], "their_moment_within_spheres_in_the_crystal_μB": [{"Co": 0.5}, {"Co": 0.5}]}, "structure": {"cell": {"a": 4.984, "c": 2.927}, "sites": [["Tm", "1a", 0, 0, 0], ["Co", "3g", 0.5, 0, 0.5], ["B", "2c", "1/3", "2/3", 0]], "relaxed_in": "r²SCAN", "starting_structure": "a measured one from the Crystallography Open Database", "slab": {"atoms": 24, "thickness_A": 11.7, "surface_cell": {"a": 4.99, "b": 4.98, "gamma": 120.0}}}, "ground_state": {"method": "r²SCAN", "program": "our DFT code", "energy_above_hull_meV_per_atom": 8, "magnetic_order_without_4f_moments": "ferrimagnetic", "kind_of_order_is_decided_in_this_method": false}, "notes_on_the_results": {"notes": ["Another cut of this face gives 2.75 J/m²."]}, "run_times": {"this_property": ["The learned potential PET-OMat, first guess at the structure, which DFT may not use (6 atoms): 8 s on 4 vCPUs (Intel Xeon).", "The learned potential PET-OMat, screening and relaxations of candidate slabs, 3 runs (at most 96 atoms): from 50 s (1 face) to 3.9 min (11 faces) on 16 vCPUs (AMD EPYC), summing to 5.7 min.", "Our DFT code, r²SCAN relaxation in a fixed cell, 5 runs (spin-polarised, cell with vacuum): from 73 s (24 atoms, 64 k-points, 5 steps) to 6.0 min (60 atoms, 35 k-points, 8 steps) on 16 vCPUs (AMD EPYC), summing to 18 min.", "Our DFT code, r²SCAN single point, 10 runs (spin-polarised): from 14 s (6 atoms, 2,783 k-points) to 6.2 min (60 atoms, 60 k-points, cell with vacuum) on 16 vCPUs (AMD EPYC), summing to 22 min.", "Together these used 12 vCPU-hours.", "These runs were for 5 cuts of its faces together."]}}